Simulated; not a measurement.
{"formula": "C14H15ClHg2I2N2OS", "space_group": "P-1", "property": "electric field gradients and quadrupole couplings", "method": {"name": "r²SCAN+rVV10", "program": "dft", "known_error": "These runs use's own PAW data, which differ from the ground state's."}, "notes": ["The gradients are for atoms at rest. Vzz is the tensor's principal value of largest size. A coupling is the size of eQVzz/h, for the isotope's tabulated quadrupole moment Q (Stone, IAEA, INDC(NDS)-0833, 2021). A site's number counts its element's sites in the structure's order.", "Spin–orbit coupling is left out, which can move the gradients at and beside Hg and I. In our tests it moved some heavy elements' by next to nothing, and Bi's in Bi₂Se₃ by over half.", "Our tests had no ²H, and no ¹⁴N in a molecule. Where water or a CH₃, NH₃ or NH₄ group turns, a measured coupling is an average, and can be far smaller.", "The remaining notes are on the crystal's structure and ground state.", "In a crystal of molecules, the gap in r²SCAN+rVV10 was typically 35 to 45% narrower than by G₀W₀ in our tests."], "caution": "Some of these results are doubtful; see the notes after them.", "structure": {"cell": {"a": 8.45, "b": 9.506, "c": 13.568, "alpha": 69.49, "beta": 77.42, "gamma": 76.37}, "sites": [["N", "2i", 0.0242, 0.1168, 0.1009], ["N", "2i", 0.2891, 0.1067, 0.1965], ["H", "2i", 0.0286, 0.7784, 0.2934], ["H", "2i", 0.1428, 0.7777, 1.004], ["H", "2i", 0.1318, 0.4775, 0.635], ["H", "2i", 0.1788, 0.3257, 0.5786], ["H", "2i", 0.2216, 0.2138, 0.7823], ["H", "2i", 0.239, 0.8949, 0.3004], ["H", "2i", 0.3099, 0.9847, 0.9318], ["H", "2i", 0.3217, 0.6404, 0.8006], ["H", "2i", 0.3296, 0.3507, 0.3848], ["H", "2i", 0.3434, 0.391, 0.6056], ["H", "2i", 0.3583, 0.0705, 0.5548], ["H", "2i", 0.4218, 0.5125, 0.3059], ["H", "2i", 0.4195, 0.8979, 0.3715], ["H", "2i", 0.4505, 0.3307, 0.1271], ["H", "2i", 0.4905, 0.3961, 0.4308], ["Hg", "2i", 0.1372, 0.8322, 0.6066], ["Hg", "2i", 0.194, 0.3069, 0.0311], ["C", "2i", 0.014, 0.1259, 0.7727], ["C", "2i", 0.0713, 0.996, 0.1838], ["C", "2i", 0.1091, 0.8781, 0.938], ["C", "2i", 0.1523, 0.1211, 0.8142], ["C", "2i", 0.2017, 0.9946, 0.8976], ["C", "2i", 0.2105, 0.9949, 0.2318], ["C", "2i", 0.221, 0.4237, 0.5818], ["C", "2i", 0.3234, 0.8537, 0.6722], ["C", "2i", 0.3858, 0.4416, 0.3869], ["C", "2i", 0.3775, 0.7418, 0.7623], ["C", "2i", 0.3984, 0.9827, 0.6253], ["C", "2i", 0.4187, 0.113, 0.243], ["C", "2i", 0.4746, 0.9995, 0.333], ["C", "2i", 0.4936, 0.2421, 0.1964], ["O", "2i", 0.3155, 0.6823, 0.4547], ["S", "2i", 0.2326, 0.5596, 0.4508], ["I", "2i", 0.0316, 0.4987, 0.1519], ["I", "2i", 0.4819, 0.2744, 0.8986], ["Cl", "2i", 0.0895, 0.1816, 0.4623]], "relaxed_in": "r²SCAN+rVV10", "starting_structure": "a measured one from the Crystallography Open Database"}, "values": {"sites": {"N1": {"Vzz_1e21_V_per_m2": -6.3, "asymmetry": 0.13, "isotope": "14N", "quadrupole_coupling_size_MHz": 3.11, "highest_NQR_line_MHz": 2.44}, "N2": {"Vzz_1e21_V_per_m2": -8.31, "asymmetry": 0.29, "isotope": "14N", "quadrupole_coupling_size_MHz": 4.11, "highest_NQR_line_MHz": 3.38}, "H1": {"Vzz_1e21_V_per_m2": 2.69, "asymmetry": 0.08, "isotope": "2H", "quadrupole_coupling_size_MHz": 0.186, "highest_NQR_line_MHz": 0.143}, "H2": {"Vzz_1e21_V_per_m2": 2.59, "asymmetry": 0.07, "isotope": "2H", "quadrupole_coupling_size_MHz": 0.179, "highest_NQR_line_MHz": 0.137}, "H3": {"Vzz_1e21_V_per_m2": 2.64, "asymmetry": 0.04, "isotope": "2H", "quadrupole_coupling_size_MHz": 0.182, "highest_NQR_line_MHz": 0.138}, "H4": {"Vzz_1e21_V_per_m2": 2.65, "asymmetry": 0.03, "isotope": "2H", "quadrupole_coupling_size_MHz": 0.183, "highest_NQR_line_MHz": 0.139}, "H5": {"Vzz_1e21_V_per_m2": 2.72, "asymmetry": 0.04, "isotope": "2H", "quadrupole_coupling_size_MHz": 0.188, "highest_NQR_line_MHz": 0.143}, "H6": {"Vzz_1e21_V_per_m2": 2.41, "asymmetry": 0.09, "isotope": "2H", "quadrupole_coupling_size_MHz": 0.166, "highest_NQR_line_MHz": 0.129}, "H7": {"Vzz_1e21_V_per_m2": 2.68, "asymmetry": 0.05, "isotope": "2H", "quadrupole_coupling_size_MHz": 0.185, "highest_NQR_line_MHz": 0.141}, "H8": {"Vzz_1e21_V_per_m2": 2.7, "asymmetry": 0.07, "isotope": "2H", "quadrupole_coupling_size_MHz": 0.186, "highest_NQR_line_MHz": 0.143}, "H9": {"Vzz_1e21_V_per_m2": 2.62, "asymmetry": 0.03, "isotope": "2H", "quadrupole_coupling_size_MHz": 0.181, "highest_NQR_line_MHz": 0.138}, "H10": {"Vzz_1e21_V_per_m2": 2.6, "asymmetry": 0.03, "isotope": "2H", "quadrupole_coupling_size_MHz": 0.18, "highest_NQR_line_MHz": 0.136}, "H11": {"Vzz_1e21_V_per_m2": 2.74, "asymmetry": 0.07, "isotope": "2H", "quadrupole_coupling_size_MHz": 0.189, "highest_NQR_line_MHz": 0.145}, "H12": {"Vzz_1e21_V_per_m2": 2.63, "asymmetry": 0.05, "isotope": "2H", "quadrupole_coupling_size_MHz": 0.182, "highest_NQR_line_MHz": 0.138}, "H13": {"Vzz_1e21_V_per_m2": 2.62, "asymmetry": 0.09, "isotope": "2H", "quadrupole_coupling_size_MHz": 0.181, "highest_NQR_line_MHz": 0.14}, "H14": {"Vzz_1e21_V_per_m2": 2.75, "asymmetry": 0.08, "isotope": "2H", "quadrupole_coupling_size_MHz": 0.19, "highest_NQR_line_MHz": 0.146}, "H15": {"Vzz_1e21_V_per_m2": 2.51, "asymmetry": 0.03, "isotope": "2H", "quadrupole_coupling_size_MHz": 0.174, "highest_NQR_line_MHz": 0.132}, "Hg1": {"Vzz_1e21_V_per_m2": -74.1, "asymmetry": 0.09, "Vzz_axis": "towards a neighbouring C", "isotope": "201Hg", "quadrupole_coupling_size_MHz": 693, "highest_NQR_line_MHz": 347}, "Hg2": {"Vzz_1e21_V_per_m2": -19.6, "asymmetry": 0.88, "Vzz_axis": "at 54° to its shortest bond (to N)", "isotope": "201Hg", "quadrupole_coupling_size_MHz": 183, "highest_NQR_line_MHz": 103}, "C1": {"Vzz_1e21_V_per_m2": 3.39, "asymmetry": 0.14}, "C2": {"Vzz_1e21_V_per_m2": 2.62, "asymmetry": 0.81}, "C3": {"Vzz_1e21_V_per_m2": 3.6, "asymmetry": 0.7}, "C4": {"Vzz_1e21_V_per_m2": 4.23, "asymmetry": 0.04}, "C5": {"Vzz_1e21_V_per_m2": 3.61, "asymmetry": 0.09}, "C6": {"Vzz_1e21_V_per_m2": 3.66, "asymmetry": 0.15}, "C7": {"Vzz_1e21_V_per_m2": 2.08, "asymmetry": 0.08}, "C8": {"Vzz_1e21_V_per_m2": 2.62, "asymmetry": 0.93}, "C9": {"Vzz_1e21_V_per_m2": 2.33, "asymmetry": 0.14}, "C10": {"Vzz_1e21_V_per_m2": 3.2, "asymmetry": 0.04}, "C11": {"Vzz_1e21_V_per_m2": 3.22, "asymmetry": 0.04}, "C12": {"Vzz_1e21_V_per_m2": -2.8, "asymmetry": 0.41}, "C13": {"Vzz_1e21_V_per_m2": 3.17, "asymmetry": 0.12}, "C14": {"Vzz_1e21_V_per_m2": 3.27, "asymmetry": 0.17}, "O": {"Vzz_1e21_V_per_m2": 16.2, "asymmetry": 0.29, "isotope": "17O", "quadrupole_coupling_size_MHz": 10.0, "highest_NQR_line_MHz": 2.96}, "S": {"Vzz_1e21_V_per_m2": -19.7, "asymmetry": 0.32, "isotope": "33S", "quadrupole_coupling_size_MHz": 33.0, "highest_NQR_line_MHz": 16.8}, "I1": {"Vzz_1e21_V_per_m2": 37.5, "asymmetry": 0.56, "isotope": "127I", "quadrupole_coupling_size_MHz": 624, "highest_NQR_line_MHz": 177}, "I2": {"Vzz_1e21_V_per_m2": 63.3, "asymmetry": 0.04, "isotope": "127I", "quadrupole_coupling_size_MHz": 1054, "highest_NQR_line_MHz": 316}, "Cl": {"Vzz_1e21_V_per_m2": 16.5, "asymmetry": 0.15, "isotope": "35Cl", "quadrupole_coupling_size_MHz": 32.7, "highest_NQR_line_MHz": 16.4}}}, "ground_state": {"method": "r²SCAN+rVV10", "program": "dft", "energy_above_hull_meV_per_atom": 244, "magnetic_order": "none"}, "notes_on_the_results": {"notes": ["We haven't compared a gradient at Hg1 and Hg2 with measurement, so the known error doesn't cover it.", "Where the asymmetry is near 1, Vzz's sign and axis say little.", "The remaining notes are on the crystal's structure and ground state.", "Its volume ends 7% smaller than in the measured structure from which it began. The calculation leaves out thermal and zero-point expansion."]}, "run_times": {"this_property": ["r²SCAN+rVV10 single point with electric field gradients (76 atoms, 48 k-points): 25 s on 16 vCPUs (Intel Xeon)."]}}